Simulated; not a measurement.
{"material": "amorphous SiO₂/largely crystalline HfO₂ with an oxide layer of 75% Sr and 25% Y", "family": "dipole layers between amorphous silica and largely crystalline hafnia", "design": {"dopant": "Y", "codopant": "Sr", "share": 75}, "added_cations_1e14_per_cm2": {"Sr": 5.44, "Y": 1.81}, "method": "Learned potentials made this structure. NEP89 quenched the two films, and PET-MAD relaxed them, and then, with every mass set to 25 u, melted the middle of the stack at 5000 K, held it at 3200 K for 4.5 ps, cooled it to 1400 K in 9 ps and then to 100 K, and relaxed it. r²SCAN at 500 eV (PAW, Γ point, dipole correction) then relaxed it for up to 12 steps, towards 0.12 eV/Å. Atoms tagged 0 stayed where the potentials put them, and those tagged 2 moved as one body. The undoped stacks' and crystalline oxides' values were calculated beforehand in the DFT code, with the same PAW files. A threshold shift is the vacuum step of a blank, which is the same stack with a layer of HfO₂, less this stack's.", "check_against_measurements": "This method missed its check: for six elements, differences between mean shifts were 0.32 V off, where 0.25 was allowed and predicting no change gives 0.44. That supports a large change's direction, and not its size. The other quantities are unchecked. Measured with Sr alone, in other stacks: the most negative of five caps of unknown dose (Kirsch et al., Applied Physics Letters, 2008), whose shifts were 0.25 to 0.6 V in size (Sivasubramani et al., VLSI Symposium 2007). Measured with Y alone, in other stacks: −0.14 V for 0.1 nm of its oxide, and −0.22 V for 0.7 nm (Zheng et al., IEEE Transactions on Electron Devices, 2022).", "limits": "There is no silicon channel, gate metal or fixed charge, and the layer was put at the interface by hand. The potentials have no explicit long-range electrostatics. PET-MAD's energies favour large dipoles more than r²SCAN's do, so it probably exaggerates differences between layers. The slab's free faces can set its gap. The melt's height is fixed by an assumed volume for each oxide, which the added thickness mostly repeats.", "note": "This is one small glass. Its step scatters from glass to glass by 0.6 to 1.2 V, depending on the layer, so only the mean of many is a prediction. A state's shares are as the DFT code divides it among the atoms, and another division would give other shares.", "zero_of_the_shifts": "The blank only adds HfO₂ to HfO₂, which should shift nothing, yet its vacuum step lies 0.26 ± 0.05 V from that of the stack with no layer, for an unknown cause. So the zero of these shifts is unsure by about that much, and those from the blank were mostly more negative than the measured ones.", "threshold_shift_of_all_cells_V": {"mean": -1.021, "standard_error": 0.069, "cells": 126, "mean_from_the_stack_with_no_layer": -0.76}, "r2SCAN": {"vacuum_step_hafnia_less_silica_eV": -0.011, "slab_gap_eV": 3.655, "highest_filled_state_shares": {"Si": 0.01, "O": 0.95, "Hf": 0.01, "Sr": 0.03, "Y": 0.01}, "lowest_empty_state_shares": {"Si": 0.33, "O": 0.63, "Hf": 0.0, "Sr": 0.04, "Y": 0.0}, "threshold_shift_V": -1.589, "largest_force_left_eV_per_angstrom": 0.092, "dopants": {"Sr": {"effective_coordination_number": 4.9, "oxygen_bond_angstrom": 2.541, "share_of_its_oxygens_on_Si": 0.73, "share_of_its_oxygens_on_Hf": 0.32}, "Y": {"effective_coordination_number": 5.49, "oxygen_bond_angstrom": 2.231, "share_of_its_oxygens_on_Si": 0.1, "share_of_its_oxygens_on_Hf": 0.8}}, "Si_O_Si_bridges": 41, "oxygens_on_one_Si": 13, "O_O_bonds": 0}, "structure_from_the_learned_potentials": {"cell_angstrom": [10.5, 10.5, 29.0], "elements": "Si Si Si Si O Si O O O O O O O O Si O Si O O O O Si Si O Si O Si Si O Si O Si O O Si O O Si Si O Si O O O Si O Si O O O O O O O O Si O O O Si O O O O O O Si O O O Si O O O O Hf Hf Hf O O Hf O Hf O Hf O O Hf O O Hf Hf O O Hf Hf O O Hf Hf O O O O Hf O O Hf O Hf O O Hf O O O O O O O Hf O O O O Hf Hf O O O O O Hf Hf O O O O O O O O Hf Hf O Sr O O O Sr O O Y O O Sr O Sr Sr Sr Y", "tags": "10110101010010101001100110010000001010010001110011011111001011010101111012222222211112211112212111111122111221212121221211121121221112221212222211111111111111111", "positions_angstrom": [[3.942, 0.269, 11.635], [0.029, 0.477, 6.156], [2.034, 3.453, 15.317], [1.439, 0.928, 9.796], [0.359, 4.674, 5.517], [9.988, 3.332, 10.606], [9.82, 3.483, 7.539], [9.396, 0.396, 12.239], [0.684, 6.24, 7.726], [7.056, 9.791, 11.969], [0.181, 1.954, 5.504], [3.672, 9.9, 7.808], [0.084, 7.144, 10.097], [10.15, 7.222, 5.528], [5.332, 3.716, 9.184], [7.643, 7.976, 5.606], [10.394, 5.91, 9.101], [6.54, 6.491, 7.404], [8.519, 3.264, 5.236], [4.688, 10.325, 10.223], [1.405, 8.032, 12.178], [5.299, 6.483, 8.416], [2.772, 0.63, 7.207], [0.456, 6.477, 14.895], [8.593, 9.719, 11.546], [7.267, 3.893, 7.458], [9.726, 9.904, 8.677], [0.062, 5.228, 13.918], [4.418, 3.445, 7.907], [9.18, 8.419, 6.032], [9.658, 9.838, 5.356], [4.358, 3.107, 6.337], [4.987, 6.878, 5.325], [2.139, 1.494, 8.435], [7.514, 4.484, 14.508], [1.559, 10.446, 6.364], [3.618, 9.31, 12.397], [0.732, 6.16, 6.096], [6.57, 6.749, 5.815], [5.234, 7.982, 9.037], [3.713, 6.039, 5.988], [9.44, 8.628, 7.651], [3.912, 6.239, 7.592], [5.709, 2.71, 10.251], [4.13, 9.18, 9.214], [3.82, 6.758, 11.885], [8.556, 4.02, 8.413], [9.779, 0.637, 7.6], [4.643, 1.237, 12.656], [6.788, 3.08, 14.134], [2.232, 6.563, 5.595], [0.407, 2.031, 10.297], [5.508, 5.283, 9.488], [9.194, 8.234, 11.981], [8.538, 3.17, 9.767], [10.497, 7.329, 11.712], [7.074, 5.351, 5.165], [8.817, 5.601, 8.736], [3.557, 3.977, 15.583], [9.993, 3.36, 5.927], [0.334, 4.557, 9.905], [2.435, 0.782, 11.091], [3.708, 4.437, 5.64], [0.693, 10.033, 9.416], [3.584, 1.677, 6.248], [10.392, 5.91, 12.44], [7.146, 3.866, 5.834], [9.595, 3.302, 12.111], [2.897, 8.449, 9.985], [8.652, 9.868, 9.862], [2.928, 8.021, 11.567], [5.812, 2.971, 5.603], [0.74, 2.785, 19.911], [0.677, 6.649, 23.782], [7.68, 6.649, 23.775], [4.18, 0.03, 22.304], [5.929, 2.694, 23.405], [7.679, 0.032, 22.306], [5.929, 4.165, 22.012], [9.431, 6.694, 21.819], [9.428, 2.694, 23.412], [4.144, 9.859, 16.249], [4.374, 9.713, 18.156], [7.625, 2.775, 19.893], [0.545, 9.639, 18.369], [5.93, 6.693, 21.819], [9.43, 4.165, 22.021], [4.111, 4.2, 18.51], [5.676, 5.705, 18.093], [0.774, 8.68, 16.582], [7.676, 9.576, 18.639], [7.68, 5.28, 22.302], [7.675, 3.842, 23.832], [0.597, 5.538, 20.151], [0.68, 5.282, 22.308], [9.834, 7.248, 16.386], [4.241, 0.307, 20.087], [7.713, 5.614, 20.008], [0.743, 4.147, 18.32], [2.441, 1.582, 19.704], [4.619, 7.144, 14.771], [4.163, 2.866, 20.06], [2.426, 1.445, 21.822], [2.428, 9.418, 22.021], [9.424, 1.78, 19.698], [0.638, 0.292, 20.173], [2.391, 0.032, 18.279], [0.677, 0.032, 22.308], [5.931, 1.442, 21.822], [5.872, 6.962, 19.642], [2.425, 6.696, 21.824], [6.077, 0.374, 18.164], [4.179, 5.281, 22.303], [4.195, 5.56, 20.19], [4.181, 6.647, 23.778], [2.437, 5.547, 18.205], [9.428, 9.416, 22.016], [4.18, 3.84, 23.83], [5.689, 3.023, 18.016], [5.93, 9.414, 22.015], [5.9, 1.759, 19.702], [3.969, 8.018, 19.327], [9.7, 5.817, 17.908], [0.678, 1.4, 23.783], [8.13, 7.761, 15.68], [9.396, 6.875, 19.7], [2.429, 2.694, 23.408], [9.363, 0.329, 18.21], [7.678, 9.091, 23.832], [0.676, 9.092, 23.833], [9.263, 8.317, 18.186], [2.533, 2.933, 18.161], [2.401, 6.778, 19.744], [2.428, 7.944, 23.409], [4.18, 9.089, 23.832], [0.679, 3.842, 23.835], [6.097, 8.323, 17.984], [7.679, 1.399, 23.781], [0.833, 8.051, 19.583], [4.178, 1.398, 23.777], [2.429, 4.167, 22.019], [9.428, 1.445, 21.825], [5.929, 7.943, 23.405], [9.428, 7.943, 23.405], [7.612, 8.102, 20.032], [6.063, 7.805, 12.749], [2.159, 1.9, 14.895], [7.257, 4.85, 16.089], [0.903, 3.914, 16.355], [2.654, 8.449, 14.964], [9.168, 4.562, 14.398], [9.487, 3.125, 18.162], [7.615, 4.235, 18.17], [7.675, 0.29, 20.218], [1.371, 4.196, 13.882], [4.656, 1.649, 15.233], [6.753, 5.684, 13.705], [4.323, 5.04, 13.556], [0.655, 1.703, 13.017], [7.19, 1.87, 12.078], [6.208, 6.835, 16.122]]}, "structure_after_r2SCAN": {"cell_angstrom": [10.5, 10.5, 29.0], "elements": "Si Si Si Si O Si O O O O O O O O Si O Si O O O O Si Si O Si O Si Si O Si O Si O O Si O O Si Si O Si O O O Si O Si O O O O O O O O Si O O O Si O O O O O O Si O O O Si O O O O Hf Hf Hf O O Hf O Hf O Hf O O Hf O O Hf Hf O O Hf Hf O O Hf Hf O O O O Hf O O Hf O Hf O O Hf O O O O O O O Hf O O O O Hf Hf O O O O O Hf Hf O O O O O O O O Hf Hf O Sr O O O Sr O O Y O O Sr O Sr Sr Sr Y", "tags": "10110101010010101001100110010000001010010001110011011111001011010101111012222222211112211112212111111122111221212121221211121121221112221212222211111111111111111", "positions_angstrom": [[3.873, 0.238, 11.642], [0.029, 0.477, 6.156], [1.651, 3.653, 15.369], [1.412, 0.949, 9.794], [0.359, 4.674, 5.517], [9.976, 3.363, 10.623], [9.82, 3.483, 7.539], [9.23, 0.494, 12.207], [0.684, 6.24, 7.726], [6.941, 9.789, 11.886], [0.181, 1.954, 5.504], [3.672, 9.9, 7.808], [0.033, 7.195, 10.056], [10.15, 7.222, 5.528], [5.266, 3.72, 9.224], [7.643, 7.976, 5.606], [10.383, 5.925, 9.098], [6.54, 6.491, 7.404], [8.519, 3.264, 5.236], [4.622, 10.334, 10.223], [1.338, 8.006, 12.16], [5.299, 6.483, 8.416], [2.772, 0.63, 7.207], [-0.025, 6.598, 14.827], [8.482, 9.788, 11.493], [7.267, 3.893, 7.458], [9.726, 9.904, 8.677], [-0.281, 5.296, 13.863], [4.418, 3.445, 7.907], [9.18, 8.419, 6.032], [9.658, 9.838, 5.356], [4.358, 3.107, 6.337], [4.987, 6.878, 5.325], [2.139, 1.494, 8.435], [7.123, 4.54, 14.383], [1.559, 10.446, 6.364], [3.549, 9.26, 12.343], [0.732, 6.16, 6.096], [6.57, 6.749, 5.815], [5.215, 7.982, 9.04], [3.713, 6.039, 5.988], [9.44, 8.628, 7.651], [3.912, 6.239, 7.592], [5.593, 2.701, 10.296], [4.102, 9.174, 9.214], [3.705, 6.684, 11.74], [8.556, 4.02, 8.413], [9.779, 0.637, 7.6], [4.536, 1.201, 12.693], [6.516, 3.036, 14.249], [2.232, 6.563, 5.595], [0.379, 2.056, 10.281], [5.509, 5.279, 9.482], [9.158, 8.347, 11.943], [8.533, 3.198, 9.783], [10.399, 7.378, 11.666], [7.074, 5.351, 5.165], [8.817, 5.601, 8.736], [3.082, 4.283, 15.895], [9.993, 3.36, 5.927], [0.331, 4.587, 9.917], [2.376, 0.788, 11.106], [3.708, 4.437, 5.64], [0.674, 10.047, 9.428], [3.584, 1.677, 6.248], [10.162, 5.968, 12.364], [7.146, 3.866, 5.834], [9.646, 3.358, 12.143], [2.834, 8.457, 9.936], [8.612, 9.909, 9.819], [2.858, 7.989, 11.508], [5.812, 2.971, 5.603], [0.034, 2.903, 19.733], [-0.03, 6.76, 23.574], [6.973, 6.76, 23.567], [3.473, 0.141, 22.096], [5.222, 2.806, 23.197], [6.972, 0.143, 22.098], [5.222, 4.276, 21.804], [8.724, 6.805, 21.611], [8.721, 2.805, 23.203], [3.497, 9.828, 16.095], [3.662, 9.789, 18.011], [6.921, 2.89, 19.677], [-0.15, 9.759, 18.154], [5.224, 6.804, 21.611], [8.723, 4.276, 21.813], [3.416, 4.311, 18.146], [5.022, 5.791, 17.895], [0.071, 8.835, 16.347], [6.982, 9.69, 18.465], [6.973, 5.391, 22.094], [6.968, 3.953, 23.624], [-0.104, 5.647, 19.945], [-0.027, 5.393, 22.099], [9.159, 7.384, 16.162], [3.55, 0.411, 19.887], [7.015, 5.727, 19.785], [0.034, 4.259, 18.143], [1.744, 1.703, 19.501], [4.154, 7.12, 14.601], [3.48, 2.973, 19.76], [1.719, 1.557, 21.614], [1.721, 9.529, 21.813], [8.728, 1.887, 19.499], [-0.076, 0.402, 19.954], [1.699, 0.136, 18.082], [-0.03, 0.143, 22.1], [5.224, 1.553, 21.614], [5.195, 7.03, 19.473], [1.718, 6.807, 21.616], [5.369, 0.476, 17.926], [3.472, 5.392, 22.095], [3.497, 5.667, 19.961], [3.474, 6.758, 23.569], [1.72, 5.672, 17.986], [8.721, 9.528, 21.808], [3.473, 3.951, 23.622], [5.031, 3.096, 17.727], [5.223, 9.525, 21.807], [5.196, 1.875, 19.484], [3.264, 8.104, 19.117], [9.04, 5.94, 17.69], [-0.028, 1.511, 23.574], [7.488, 7.878, 15.305], [8.711, 6.988, 19.485], [1.722, 2.805, 23.2], [8.655, 0.435, 18.008], [6.971, 9.202, 23.624], [-0.031, 9.203, 23.625], [8.537, 8.415, 17.933], [1.795, 3.031, 17.964], [1.71, 6.862, 19.546], [1.721, 8.056, 23.201], [3.473, 9.2, 23.623], [-0.028, 3.953, 23.627], [5.423, 8.417, 17.843], [6.972, 1.51, 23.573], [0.136, 8.15, 19.33], [3.471, 1.509, 23.568], [1.722, 4.278, 21.81], [8.722, 1.556, 21.617], [5.223, 8.054, 23.197], [8.721, 8.054, 23.197], [6.947, 8.216, 19.854], [5.967, 7.816, 12.805], [2.01, 2.157, 14.88], [6.777, 5.104, 15.89], [0.299, 3.986, 16.165], [2.081, 8.316, 14.87], [8.775, 4.677, 14.264], [8.802, 3.223, 17.948], [6.932, 4.329, 17.965], [6.962, 0.413, 20.014], [1.15, 4.415, 13.889], [4.407, 1.683, 15.394], [6.354, 5.509, 13.332], [3.933, 5.033, 13.48], [0.554, 1.691, 13.033], [6.995, 1.868, 12.183], [5.605, 7.001, 16.065]]}, "run_times": ["melt and quench of 2 cells with the learned potential PET-MAD, 64 runs (161 atoms): 2,506 to 7,075 s each on 4 vCPUs (AMD EPYC, Intel Xeon).", "r²SCAN relaxation, 128 runs (161 atoms): 135 to 1,122 s each on 16 vCPUs (AMD EPYC, Intel Xeon).", "HSE06 single point, 4 runs (161 atoms): 545 to 1,214 s each on 16 vCPUs (AMD EPYC, Intel Xeon)."]}